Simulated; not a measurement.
{"property": "adsorption energy", "adsorbate": "InCl3", "adsorbate_name": "indium trichloride", "adsorbate_formula": "Cl3In", "surface": "amorphous SiO₂ with 4.1 OH per nm²", "series": ["Adsorption of the compounds MCl3 on amorphous SiO₂ with 4.1 OH per nm², changing the central atom M", "Adsorption of InCl3 on hydroxylated amorphous oxides, changing the oxide", "Adsorption of InCl3 on hydroxylated SiO₂, changing its form and face", "Adsorption of InCl3 on the metals, nitrides and oxides that meet in selective deposition, changing the surface"], "definition": "The energy of the slab with one adsorbate, less those of the relaxed clean slab and the free adsorbate, so that a negative one means binding. It has no zero-point, thermal or spin–orbit term.", "method": "Plane-wave PAW DFT, with a dipole correction and Gaussian smearing of 0.01 eV, extrapolated to none. r²SCAN+rVV10 relaxed the slabs at a cutoff of 570 eV with the Γ point. rev-vdW-DF2, RPBE-D3, HSE06-D3 and ωB97M-V are self-consistent single points on those structures, at 510 eV (570 for ωB97M-V). D3 is the dftd3 library's, with zero damping for RPBE and Becke–Johnson damping for HSE06. The free adsorbate is in a box, at Γ. The DFT code's cutoffs are the middle of a smooth edge, and its single points have its search for lower electronic states. The slab's runs have no spin, and that with the adsorbate was tested for a magnetic state.", "slab": "The slab was cut from a glass that the learned potential PET-MAD-S 1.6 quenched from the melt, and that r²SCAN+rVV10 relaxed to zero stress. Its lower part is held, and the cut bonds there are capped with H or OH. That potential chose which silanols to condense, and annealed the top, and r²SCAN+rVV10 then chose among several forms. Its cell has 60 O, 29 Si and 12 H, and one adsorbate on one side, which is 0.69 per nm².", "search": "The learned potential PET-MAD with D3 and another learned potential proposed poses from 208 starts and 48 further moves. DFT took a few steps in 10 trials, and went on to relax 4. The search was for the whole molecule, and didn't look for its reactions, whose products may lie much lower. Starts were put in contact, so a barrier may lie between the gas and a structure here.", "known_errors": "Against 14 measured energies of small molecules on hydroxylated silica, r²SCAN+rVV10 failed our check. It missed them by 0.51 eV on average (95% of their mean), mostly binding too strongly, and changes between like cases by 0.30 eV (326%). The other methods' errors in the energies were 83% in rev-vdW-DF2, 78% in RPBE-D3, 101% in HSE06-D3 and 93% in ωB97M-V. All but one of those cases set a powder against the best site of a small patch of glass, which has deep hollows and strained Si. They leave out additions across a Si–O bond, by a rule made after the first results. On quartz, the one crystal, r²SCAN+rVV10's error was 5%. None of those adsorbates had Cl or In. In 76 adsorptions of molecules on silicon and, less often, its oxide and nitride, mostly weak ones, the mean differences from our values corrected to CCSD(T) were 8% (0.05 eV) for r²SCAN+rVV10, 10% for rev-vdW-DF2, 12% for ωB97M-V, 15% for RPBE-D3 and 17% for HSE06-D3. In 70 random cases, two searches that were at least as thorough as this one differed by over 0.05 eV in five (by up to 1.2 eV, or about 50%), and in a sixth only one of them found a minimum with the molecule whole. So a lower structure is missed in a few per cent or more. In 25 cases, 1.3 to 2 times the area moved the energy by 0.02 eV on average (1%), and 0.19 at most. In 27 cases on nine crystalline faces, a slab half as thick again moved it by 0.01 eV on average (1%) and 0.08 at most, but on rutile TiO₂(110) the thickness moved it by up to 0.3 eV (12%). ", "notes": ["This is one patch of 1.5 nm² of one glass, whose sites differ from each other and from other patches'. It has strained small rings, and hollows about 5 Å deep.", "The energies count from a single molecule, but its vapour can be largely dimers or larger clusters, from which it would bind less strongly.", "Relaxed again without the adsorbate, the slab ended 0.02 eV below its first form in r²SCAN+rVV10, and the energies count from that lower one.", "The energies here count from a higher, metastable form."], "adsorption_energy_eV": {"r²SCAN+rVV10": -1.42, "rev-vdW-DF2": -1.2, "RPBE-D3": -1.11, "HSE06-D3": -1.46, "ωB97M-V": -1.36}, "agreement": "The 5 functionals agree on the sign. They span 0.35 eV, or 25% of r²SCAN+rVV10's value.", "log10_of_the_desorption_rate_per_s": {"about": "Only an estimate, which takes the binding energy for the barrier. Its prefactor of 1e16 per second is assumed, and could be off by two or three powers of ten. Each 0.1 eV of error in the energy is about another, and r²SCAN+rVV10 mostly binds too strongly, so the true rate is probably higher, and may lie outside the range. A reaction may come first.", "150 °C": {"r²SCAN+rVV10": -1, "range_over_the_functionals": [-1, 3]}, "300 °C": {"r²SCAN+rVV10": 4, "range_over_the_functionals": [3, 6]}}, "in_r²SCAN+rVV10": {"geometry": {"about": "A bond here is a distance within 0.4 Å of the sum of two covalent radii, or 0.3 Å with H.", "binding": "Its In is bonded to 1 O of the surface. It accepts 1 hydrogen bond.", "bonds_to_the_surface": {"adsorbate In (which had bonds to 3 Cl) to surface O (which had bonds to 1 H and 1 Si)": {"ang": [2.19], "bond_index_ICOBI": [0.34]}}, "hydrogen_bonds_ang": [{"surface O–H···Cl": 2.22}], "height_of_its_lowest_Cl_over_the_outermost_O_ang": -0.38, "its_most_changed_bonds_free_and_adsorbed_ang": {"In–Cl": [[2.298, 2.381], [2.298, 2.322], [2.298, 2.305]]}, "angles_free_and_adsorbed_deg": {"at its bonded In": [[120.0, 120.0, 120.0], [113.3, 117.1, 122.0]]}, "largest_move_in_the_slab_but_for_H_ang": {"O": 0.34}, "shortest_distance_to_its_periodic_images_ang": 9.06}, "parts_of_the_energy_eV": {"straining_the_slab": 0.29, "straining_the_adsorbate": 0.18, "joining_the_two_in_those_shapes": -1.89}, "rVV10's_term_within_the_whole_eV": -0.28, "bader_charges_e": {"net_on_the_adsorbate's_atoms": -0.05, "at_its_closest_bonds_before_and_after": {"adsorbate In (which had bonds to 3 Cl)": [1.62, 1.72], "surface O (which had bonds to 1 H and 1 Si)": [-1.47, -1.48]}}, "dipole_of_the_free_adsorbate_debye": 0.0, "shift_of_the_vacuum_level_on_adsorption_eV": 0.56, "vibrations": {"about": "Harmonic and unscaled. The slab is fixed but for atoms bonded to the adsorbate (unless 6.5 or more times as heavy as their partner), so some modes are partly the slab's. The zero-point change is with all of it fixed. The adsorbed list has only modes with over 12% of their kinetic energy on the adsorbate, so it may lack the In–O stretching against the surface, in which mostly the slab's lighter atom moves. Modes against the surface are rough, and those under 100 cm⁻¹ aren't listed.", "free_per_cm": [392, 392, 344], "adsorbed_per_cm": [387, 353, 315, 138, 123], "change_of_zero_point_energy_on_adsorption_eV": 0.02}, "other_relaxed_structures": [{"binding": "Its In is bonded to 2 O of the surface. It accepts 2 hydrogen bonds.", "closest_bonds": ["adsorbate In (which had bonds to 3 Cl) to surface O (which had bonds to 1 H and 1 Si), 2.27 Å", "adsorbate In (which had bonds to 3 Cl) to surface O (which had bonds to 1 H and 1 Si), 2.43 Å"], "energy_from_the_same_zero_eV": -1.4}], "structure": {"about": "In Å, from the slab's nearest atom, with z along the outward normal.", "cell_ang": [[12.048, 0.0, 0.0], [-0.184, 12.041, 0.0], [0.0, 0.0, 32.0]], "adsorbate": ["In 1.31 -1.11 1.36", "Cl 2.75 -2.11 -0.16", "Cl -0.50 -2.52 2.00", "Cl 2.04 0.42 2.91"], "nearest_atoms_of_the_slab": ["O 0.00 0.00 0.00", "H 0.13 -4.11 0.57", "H -0.96 -0.31 0.06", "H -3.33 -2.85 1.06", "O 0.24 -4.79 -0.11", "O 2.68 -0.83 -3.27", "Si 0.09 1.27 -1.07", "O -3.68 -2.55 0.21", "H -3.11 -1.04 -0.12", "O 2.93 -3.50 -3.66", "O -2.53 -0.26 -0.29"]}}, "orbital_levels_from_the_vacuum_eV": {"about": "A thin slab's edges differ from a thick crystal's, and may be those of either face. An empty level within 1.2 eV of the vacuum is left out.", "r²SCAN+rVV10": {"free_adsorbate": {"highest_filled": -8.33, "lowest_empty": -3.54}, "clean_slab_on_the_mesh": {"highest_filled": -7.92, "lowest_empty": -1.74}, "with_the_adsorbate_on_the_mesh": {"highest_filled": -8.16, "lowest_empty": -3.05, "shares_of_those_on_the_adsorbate": [0.98, 0.83]}}, "HSE06": {"free_adsorbate": {"highest_filled": -9.03, "lowest_empty": -3.3}, "clean_slab_on_the_mesh": {"highest_filled": -8.86, "lowest_empty": -1.55}, "with_the_adsorbate_on_the_mesh": {"highest_filled": -8.82, "lowest_empty": -2.78, "shares_of_those_on_the_adsorbate": [0.98, 0.81]}}}, "runs_below": "They are those on the slab with its adsorbate, and any that ran out of memory. The references' had like inputs, and are left out with their warnings. The first steps were stopped after six on purpose, which the DFT code can call a failure.", "run_times": ["relaxations with a learned potential, and not DFT (105 atoms): 28 s on one shared H100.", "search for poses with the learned potential PET-MAD-S 1.6.0 and D3 (105 atoms): 925 s on 16 vCPUs (AMD EPYC).", "r²SCAN+rVV10 first steps from several poses in the DFT code, 3 runs (105 atoms): 143 to 222 s each on 8 vCPUs (AMD EPYC).", "r²SCAN+rVV10 relaxation, 4 runs (105 atoms): 91 to 121 s each on 8 vCPUs (AMD EPYC, Intel Xeon).", "r²SCAN+rVV10 forces at displaced structures, for vibrations, in the DFT code (105 atoms): 742 s on 8 vCPUs (AMD EPYC).", "r²SCAN+rVV10 single point, 2 runs (105 atoms): 86 to 216 s each on 8 vCPUs (AMD EPYC).", "rev-vdW-DF2 and RPBE single points (105 atoms): 40 s on 8 vCPUs (AMD EPYC).", "HSE06 single point (105 atoms): 12 s on one H200.", "ωB97M-V single point (105 atoms): 23 s on one H200."]}